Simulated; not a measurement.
{"formula": "CdZnSe2", "space_group": "R3m", "property": "second-order optical susceptibility", "method": {"name": "r²SCAN perturbation theory to third order, for the electrons at low frequency with the ions held, on the structure from r²SCAN+rVV10", "program": "The DFT code, with our own scripts for the figures over directions", "known_error": "In our tests on CdTe, ZnGeP₂, GaAs and ZnO, whose gaps in r²SCAN are under 1.5 eV, the largest entries were 1.2, 1.2, 1.35 and 3.2 times those measured with infrared light (ZnO's by Zu et al., arXiv:2304.14532), and a smaller entry was far rougher."}, "notes": ["The response has local fields but no excitons, and keeps r²SCAN's own gap, which is about 1.2 eV on its k-mesh, though a mesh can miss the band edges.", "d is half of χ⁽²⁾, in Voigt's notation with x along a and z along c. Symmetry, and Kleinman's at low frequency, gives the entries that aren't listed, and all change sign in the inverted crystal.", "A powder's d is Kurtz and Perry's root mean square over orientations, which ignores phase matching. The largest d is a size, without its sign.", "The remaining notes are on the crystal's structure and ground state.", "The gap in r²SCAN+rVV10 is typically 20 to 30% too narrow, by our tests."], "structure": {"cell": {"a": 4.135, "c": 20.51}, "sites": [["Cd", "3a", 0, 0, 0], ["Zn", "3a", 0, 0, 0.4974], ["Se", "3a", 0, 0, 0.1282], ["Se", "3a", 0, 0, 0.6161]], "relaxed_in": "r²SCAN+rVV10", "starting_structure": "a calculated one from the Materials Project"}, "values": {"powder_d_pm_per_V": 22.7, "largest_d_with_pump_and_harmonic_polarised_alike_pm_per_V": 42.3, "light_polarised_for_that_d": "along c", "d_pm_per_V": {"d33": 42.3, "d22": -19.5, "d31": -11.8}, "refractive_indices_for_light_polarised": {"across c": 2.55, "along c": 2.573}, "miller_ratio_pm_per_V": 0.133}, "ground_state": {"method": "r²SCAN+rVV10", "program": "dft", "energy_above_hull_meV_per_atom": 27, "magnetic_order": "none"}, "notes_on_the_results": {"notes": ["Miller's ratio is the powder's d over the cube of the mean linear susceptibility. The run bounds its own numerical error at 0.01 pm/V in an entry of d.", "The remaining notes are on the crystal's structure and ground state.", "Another structure of this formula, one built by analogy in space group I-42d, lies 23 meV per atom below the crystal."]}, "run_times": {"this_property": ["r²SCAN DFPT Raman tensors and χ⁽²⁾ with their ground state (4 atoms, 6×6×6 k-mesh, 13×13×13 k-mesh for the density and further k-points of its own for the field's response): 3.1 min on 16 vCPUs (AMD EPYC)."]}}